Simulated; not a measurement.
{"formula": "La2AgAu3Ge4", "space_group": "P-4m2", "property": "orbital make-up of the electronic states", "method": {"name": "r²SCAN, with Löwdin's projections of the states", "program": "our DFT code", "known_error": "In our tests on 61 crystals, our DFT code and VASP agreed within 0.05 eV on a centre and 1 point on a share nine times in ten, but another choice of orbitals often changes a share by 10 to 60% of itself, and typically moves a centre by 0.1 eV, or by 0.3 for an early metal's d and 0.7 for a metal's p."}, "notes": ["Our DFT code projects the states on free atoms' orbitals, made orthogonal by Löwdin's method, and our own script averages over energy, so counts and shares are approximate.", "A shell's centre is the mean energy of the middle 80% of its filled states, over all its element's atoms, and its marks are the means around their 10% and 90% points. Its count includes its share of the bonds, so a formally empty shell has one too.", "Energies are from the Fermi level, and states are counted down to −12 eV, or −17 for La 5d, Ge 4s and Ge 4p. A shell may have gaps between its marks, so its centre is a mean and needn't be a level. Weight in a distant band can pull a mark far out, and the centre too.", "Densities of states are of both spins, and are converged to about 5%, except beside narrow peaks and in dips. Those at the Fermi level are averaged over about 0.1 eV, so beside a steep edge they take in its tail.", "The rest of the states lies in shells that aren't named, such as most elements' outer s, or in no orbital, as between the atoms. Most metals' empty p shells aren't projected on, so their neighbours' counts and shares take in part of that weight.", "The d shell of La is wide enough to take in part of the neighbours' states, so its weight in the filled states and at the Fermi level can be too high.", "The f shell of La is empty in the free atom, so its count is mixed in from other states, and its weight in the filled states and at the Fermi level depends much on the projection.", "These states are calculated without spin–orbit coupling, which would split Au 5d."], "values": {"filled_shells": {"La 5d": {"electrons_per_atom": 2.1, "centre_eV": -2.69, "lower_mark_eV": -8.1, "upper_mark_eV": -0.5}, "La 4f": {"electrons_per_atom": 0.2, "centre_eV": -1.84, "lower_mark_eV": -5.9, "upper_mark_eV": -0.2}, "Ag 4d": {"electrons_per_atom": 9.7, "centre_eV": -5.23, "lower_mark_eV": -6.2, "upper_mark_eV": -4.0}, "Au 5d": {"electrons_per_atom": 9.5, "centre_eV": -5.46, "lower_mark_eV": -6.7, "upper_mark_eV": -3.7}, "Ge 4s": {"electrons_per_atom": 1.5, "centre_eV": -8.69, "lower_mark_eV": -10.8, "upper_mark_eV": -2.6}, "Ge 4p": {"electrons_per_atom": 3.0, "centre_eV": -3.36, "lower_mark_eV": -6.7, "upper_mark_eV": -0.7}}, "states_at_the_fermi_level_per_eV_per_atom": 0.29, "mean_states_per_eV_per_atom_in_ranges_from_the_fermi_level": {"−1.5 to 0 eV": 0.45, "−0.3 to 0 eV": 0.34, "0 to 0.3 eV": 0.33, "0 to 1.5 eV": 0.35}, "shares_at_the_fermi_level_percent": {"Ge 4p": 40, "La 5d": 30, "Au 5d": 10, "La 4f": 6, "Ge 4s": 4, "Ag 4d": 2, "the rest": 8}, "states_at_the_fermi_level_per_eV_per_atom_of_its_element": {"La 5d": 0.43, "La 4f": 0.087, "Ag 4d": 0.07, "Au 5d": 0.095, "Ge 4s": 0.03, "Ge 4p": 0.29}}, "structure": {"cell": {"a": 4.479, "c": 10.512}, "sites": [["La", "2g", 0, 0.5, 0.2511], ["Ag", "1a", 0, 0, 0], ["Au", "1b", 0.5, 0.5, 0], ["Au", "2g", 0, 0.5, 0.6266], ["Ge", "1c", 0.5, 0.5, 0.5], ["Ge", "1d", 0, 0, 0.5], ["Ge", "2g", 0, 0.5, 0.8658]], "relaxed_in": "r²SCAN", "starting_structure": "a calculated one from the Alexandria database"}, "ground_state": {"method": "r²SCAN", "program": "our DFT code", "energy_above_hull_meV_per_atom": 10, "magnetic_order": "none"}, "notes_on_the_results": {"notes": ["Within 1.5 eV of the Fermi level the density of states, per eV and atom and averaged over about 0.1 eV, is highest (0.90) at the upper end of that range. Within 1.5 eV of the Fermi level it is lowest (0.22) at +0.50 eV."]}, "run_times": {"this_property": ["Our DFT code, r²SCAN single point with density of states (10 atoms, 256 k-points, 1,575-point k-mesh for the density of states): 36 s on 16 vCPUs (AMD EPYC)."]}}